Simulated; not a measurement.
{"property": "core-level binding energies and their shifts (XPS)", "surface": "bare monoclinic HfO₂(-111)", "species": "F2 (fluorine), after a reaction on the surface. It is split into 2 × F (bonded to the surface's Hf). Within the adsorbate 1 F–F bond opened. Within the slab 2 Hf–O bonds opened and 1 O–O bond formed.", "series": ["Core levels of the products of the adsorption of the halogens on bare monoclinic HfO₂(-111), changing the halogen", "Core levels of the products of the adsorption of fluorinating gases on bare monoclinic HfO₂(-111), changing the gas", "Core levels of the products of the adsorption of F2 on bare oxides, changing the oxide", "Core levels of the products of the adsorption of F2 on monoclinic HfO₂(-111), changing how the surface is ended"], "slab": "The slab was cut from the bulk crystal, with 3 trilayers, of which the lowest is held. Its back is bare and relaxed. Here its cell has 72 O, 36 Hf and 2 F in all, on 1.31 nm², which makes 0.76 of the added species per nm².", "definition": "A binding energy is the energy that takes one electron out of that atom's core shell, with the other electrons relaxed and the nuclei held, as in the main line of an X-ray photoelectron spectrum (XPS). It counts from the clean face's vacuum level, with the substrate's own lines held where they are on the clean face, as spectra are aligned in practice. A measured spectrum counts from the sample's Fermi level, and so lies several eV lower, so it's the distances between the lines here, the substrate's included, that compare with one. A shift is this line less the other, so that a positive one is a higher binding energy. Its initial-state part is the change in the depth of the shell's Kohn–Sham level without a hole, and its final-state part is the rest, which is negative where the hole is better screened. Satellites, multiplets and vibrations are left out.", "method": "Plane-wave PAW DFT in VASP 6.6.1, in r²SCAN, HSE06 and PBEsol, all on that one structure, with a cutoff of 450 eV, real-space projectors, Gaussian smearing of 0.05 eV, the Γ point, and the Coulomb kernel cut off across the vacuum. The PAW files are O, Hf_sv_GW and F. Each energy is the difference of two self-consistent total energies, with and without the hole (ΔSCF). The hole is spherical and has no spin, and the rest of the core is frozen. The runs have no spin. The electron leaves the slab. Our own classical correction turns the thin slab, with a hole in every cell, into a thick solid with one hole. It treats the hole as a charge in a layered dielectric (after Komsa and Pasquarello, Phys. Rev. Lett. 110, 095505, 2013), whose permittivity is the slab's own answer to a field in r²SCAN. With a hole the bands' fillings are held, with few or no empty bands, so VASP's warnings of too few bands and of their order are expected. The energy is minimised until a step gains under 3 meV, or for at most 16 steps (twice, if those still gain over 30), in PBEsol from the ground state's orbitals, and then in each other functional from the last one's. That aims at the state which grows out of the ground state, though where the hole pulls an empty level down, electrons can drift into it. Charges are Bader's, from critic2, and count the hole's own. They're only a rough guide to a shift, since a hole makes its atom's basin swell, and the border between two atoms of one element moves easily. So a species' gain of Bader electrons overstates what the hole draws from the slab, most of all where its atom is bonded to the surface. A bond here is a distance within about 0.4 Å of the sum of two covalent radii.", "scale": "The calculation gives only differences, so each functional is made to match one measured line of each element, which no shift depends on: F 1s at 694.31 eV in HF gas (as given by Beach, 1985); Hf 4f7/2 at 14.2 eV from the Fermi level in hafnium (as given by the X-Ray Data Booklet), with HSE06 made to match r²SCAN on HfCl4 gas instead; O 1s at 539.9 eV in H2O gas (as given by Ozaki et al., 2016). ", "known_errors": "Our lab check was on OH, water and small molecules on oxides, half of them on TiO₂. r²SCAN missed 14 measured shifts between two lines of one element in one sample by 0.30 eV on average, or 11% of their mean size (HSE06 by 0.31 eV and PBEsol by 0.29 eV), and by 1.1 at most, and had the right sign in 14 of the 14 of 0.2 eV or more. It missed 4 distances between lines of unlike elements by 0.34 eV on average, or 0.16% (HSE06 by 0.26 eV and PBEsol by 0.53 eV), and by 0.5 at most. That met our own marks. It had no case like this one, with such a species on this sort of substrate, so these values' errors may be larger. A transition metal's own line in a compound is less sure: r²SCAN missed 6 measured shifts of Ti, Cr, Fe and Co between gases by 0.45 eV on average, or 18% (HSE06 by 0.30 eV). The scale of Hf is set in a metallic crystal, and carries over to other materials less well. On such scales r²SCAN's binding energies of gases were off from measurements by -0.1 to +0.1 eV for Sn, -1.2 to -0.3 eV for Ti, -1.1 to -0.3 eV for Cr, +0.3 to +0.4 eV for Fe and +0.2 to +0.9 eV for Co (at most 0.3%), and no other element was tested. A distance between such a line and another element's has that error too, and shifts between like compounds should be surer. On the molecules by which we chose the PAW files, r²SCAN's shifts differed on average from those of all-electron PySCF, whose whole core relaxes, by 0.03 eV for F (3%; 8 molecules; 0.01 eV in the final-state part alone), 0.04 eV for Hf (2%; 3 molecules; 0.25 eV in the final-state part alone) and 0.03 eV for O (2%; 8 molecules; 0.05 eV in the final-state part alone). In tests on a few insulators and semiconductors, a line moved by 0.03 eV on average and 0.16 at most with the holes twice as far apart, at the same coverage (21 holes, in PBEsol); by 0.03 eV on average and 0.10 at most with a thicker slab (9 holes, in PBEsol); by 0.01 eV on average and 0.08 at most with a finer k-mesh (15 holes, in PBEsol); by 0.03 eV on average and 0.13 at most with a cutoff of 600 eV and exact projectors (9 holes, in r²SCAN). Between our thin slabs of one compound, the distance of the substrate's own lines from each other varies by up to about 0.4 eV (0.7 in SrTiO₃). No shift of a surface species from a free molecule was checked against measurements, and such a one also has the error of the face's vacuum level. The lines are for this coverage, and include the field of the species in the other cells. In three PBEsol tests outside metals, a quarter of the coverage moved a line by 0.14 to 0.37 eV, or 14 to 27% of the species' change to the vacuum level. A line also depends on its structure: bonds 0.02 Å shorter moved one molecule's Hf 4f by 0.22 eV.", "not_calculated": "The lines of 1 further sort of atom in or beside the species.", "substrate": {"about": "Its own lines are of a hole on one atom near the clean slab's middle, which is only 4 Å under its outermost atoms, moved by their initial-state shifts to the mean of that element's atoms there.", "binding_energy_eV": {"Hf 4f7/2": {"r²SCAN": 21.57, "HSE06": 21.54, "PBEsol": 21.24}, "O 1s": {"r²SCAN": 535.48, "HSE06": 535.48, "PBEsol": 535.65}}, "standard_deviation_of_those_atoms'_levels_in_r²SCAN_eV": {"Hf": 0.1, "O": 0.33}, "electronic_permittivity_in_the_slab's_middle_in_r²SCAN": 4.5, "change_of_the_vacuum_level_from_the_clean_face's_in_r²SCAN_eV": 0.26}, "lines": [{"line": "F 1s", "atom": "F1", "which_is": "F, bonded to 3 Hf of the surface", "atoms_like_it_with_itself": 1, "bond_lengths_ang": {"surface Hf": [2.05, 2.67, 2.69]}, "height_over_the_clean_face's_outermost_heavy_atom_ang": 0.2, "binding_energy_eV": {"r²SCAN": 689.3, "HSE06": 689.19, "PBEsol": 689.33}, "shifts": [{"from": "free F2's F bonded to F", "eV": {"r²SCAN": -7.45, "HSE06": -7.54, "PBEsol": -7.51}, "initial-state_part_in_r²SCAN_eV": -4.33, "final-state_part_in_r²SCAN_eV": -3.12}], "in_r²SCAN": {"bader_charge_without_and_with_the_hole_e": [-0.77, -0.01], "species'_gain_of_bader_electrons_with_the_hole": 0.24, "correction_for_the_hole's_images_already_included_eV": 2.28}}, {"line": "F 1s", "atom": "F2", "which_is": "F, bonded to 2 Hf of the surface", "atoms_like_it_with_itself": 1, "bond_lengths_ang": {"surface Hf": [2.05, 2.46]}, "height_over_the_clean_face's_outermost_heavy_atom_ang": 0.2, "binding_energy_eV": {"r²SCAN": 689.88, "HSE06": 689.8, "PBEsol": 689.88}, "shifts": [{"from": "free F2's F bonded to F", "eV": {"r²SCAN": -6.87, "HSE06": -6.94, "PBEsol": -6.96}, "initial-state_part_in_r²SCAN_eV": -3.78, "final-state_part_in_r²SCAN_eV": -3.09}], "in_r²SCAN": {"bader_charge_without_and_with_the_hole_e": [-0.75, 0.0], "species'_gain_of_bader_electrons_with_the_hole": 0.24, "correction_for_the_hole's_images_already_included_eV": 2.28}}, {"line": "Hf 4f7/2", "atom": "Hf3", "which_is": "surface Hf bonded to 6 O, and to F of the species", "atoms_like_it_with_itself": 3, "bond_lengths_ang": {"O": [1.98, 2.02, 2.15, 2.19, 2.22, 2.25], "species F": [2.69]}, "height_over_the_clean_face's_outermost_heavy_atom_ang": -0.9, "binding_energy_eV": {"r²SCAN": 21.55, "HSE06": 21.53, "PBEsol": 21.25}, "shifts": [{"from": "the substrate's own line", "eV": {"r²SCAN": -0.01, "HSE06": 0.0, "PBEsol": 0.01}, "initial-state_part_in_r²SCAN_eV": -0.2, "final-state_part_in_r²SCAN_eV": 0.19}], "in_r²SCAN": {"bader_charge_without_and_with_the_hole_e": [2.65, 2.79], "range_of_the_like_atoms'_initial-state_shifts_from_this_one_eV": [-0.11, 0.2], "correction_for_the_hole's_images_already_included_eV": 2.16}}, {"line": "O 1s", "atom": "O4", "which_is": "surface O bonded to O and 3 Hf", "atoms_like_it_with_itself": 1, "bond_lengths_ang": {"O": [1.47], "Hf": [2.19, 2.21, 2.31]}, "height_over_the_clean_face's_outermost_heavy_atom_ang": -2.2, "doubt": "Its energy was slow to settle, probably as electrons drifted into a level that the hole pulls down. So every functional's value may include some or all of that transfer, and a measured line may be split, or lie higher. ", "binding_energy_eV": {"r²SCAN": 537.94, "HSE06": 538.08, "PBEsol": 538.0}, "shifts": [{"from": "the substrate's own line", "eV": {"r²SCAN": 2.45, "HSE06": 2.59, "PBEsol": 2.35}, "initial-state_part_in_r²SCAN_eV": 2.19, "final-state_part_in_r²SCAN_eV": 0.26}], "in_r²SCAN": {"bader_charge_without_and_with_the_hole_e": [-0.76, -0.46], "correction_for_the_hole's_images_already_included_eV": 2.1}}, {"line": "Hf 4f7/2", "atom": "Hf5", "which_is": "surface Hf bonded to 7 O, and to F of the species", "atoms_like_it_with_itself": 1, "bond_lengths_ang": {"O": "1.98 to 2.32", "species F": [2.67]}, "height_over_the_clean_face's_outermost_heavy_atom_ang": -1.5, "binding_energy_eV": {"r²SCAN": 21.2, "HSE06": 21.16, "PBEsol": 20.89}, "shifts": [{"from": "the substrate's own line", "eV": {"r²SCAN": -0.36, "HSE06": -0.38, "PBEsol": -0.35}, "initial-state_part_in_r²SCAN_eV": -0.5, "final-state_part_in_r²SCAN_eV": 0.14}], "in_r²SCAN": {"bader_charge_without_and_with_the_hole_e": [2.62, 2.77], "correction_for_the_hole's_images_already_included_eV": 2.13}}, {"line": "Hf 4f7/2", "atom": "Hf6", "which_is": "surface Hf bonded to 5 O, and to F of the species", "atoms_like_it_with_itself": 1, "bond_lengths_ang": {"O": [2.02, 2.03, 2.07, 2.18, 2.26], "species F": [2.05]}, "height_over_the_clean_face's_outermost_heavy_atom_ang": -1.1, "binding_energy_eV": {"r²SCAN": 21.79, "HSE06": 21.79, "PBEsol": 21.45}, "shifts": [{"from": "the substrate's own line", "eV": {"r²SCAN": 0.23, "HSE06": 0.26, "PBEsol": 0.22}, "initial-state_part_in_r²SCAN_eV": 0.01, "final-state_part_in_r²SCAN_eV": 0.22}], "in_r²SCAN": {"bader_charge_without_and_with_the_hole_e": [2.66, 2.81], "correction_for_the_hole's_images_already_included_eV": 2.14}}], "agreement_of_the_functionals": {"shifts_whose_sign_they_agree_on": 5, "shifts_whose_sign_they_disagree_on": 0, "other_shifts_within_0.1_eV_of_zero_in_one_or_more": 1, "their_mean_span": "0.09 eV, or 3% of the shifts' mean size"}, "clean_face's_top_atoms'_binding_energies_in_r²SCAN_eV": ["O bonded to 2 Hf, 0.0 Å deep: 534.35", "Hf bonded to 6 O, 1.4 Å deep: 21.67", "O bonded to 3 Hf, 0.5 Å deep: 535.17", "Hf bonded to 7 O, 1.4 Å deep: 21.33", "O bonded to 4 Hf, 2.2 Å deep: 535.37", "O bonded to 3 Hf, 1.0 Å deep: 535.04", "O bonded to 3 Hf, 2.5 Å deep: 535.28"], "structure": {"about": "In Å, with z along the outward normal. The atoms with lines are numbered, and the rest of the species and the slab's nearest atoms follow.", "cell_ang": [[11.87, 0.0, 0.0], [-4.945, 11.033, 0.0], [0.0, 0.0, 19.0]], "atoms": ["F1 0.00 0.00 0.00", "F2 0.51 -4.41 0.01", "Hf3 2.46 0.15 -1.07", "O4 -4.70 3.79 -2.44", "Hf5 -0.34 2.04 -1.70", "Hf6 1.88 -3.72 -1.36", "O -4.60 4.84 -1.42", "O -1.37 2.78 -0.17", "O 4.02 -0.70 -0.21", "O 1.90 -4.13 -3.34", "O 3.45 -0.50 -2.71", "O 1.50 -1.77 -0.98", "Hf -0.56 -1.22 -1.55", "O 3.89 -3.22 -1.37", "O 1.49 2.09 -0.74", "O -1.78 0.54 -1.80", "O 3.02 -5.55 -0.99", "Hf -5.27 3.94 -4.55", "O 0.72 0.26 -2.44", "Hf -6.17 2.34 -1.63", "O 0.53 4.03 -2.16", "O -2.01 3.11 -2.71", "O 3.87 1.90 -1.06", "O -0.19 -3.27 -2.13", "Hf -2.87 3.59 -1.06", "O -0.10 2.19 -4.00", "Hf -1.36 -4.93 -1.49", "O -4.26 1.92 -0.73", "O -4.14 2.05 -4.35", "O -6.55 2.34 -3.70"]}, "run_times": ["the ground state of a slab in VASP, in PBEsol and then r²SCAN and then HSE06, with its answer to a field (110 atoms): 2,260 s on 16 vCPUs (Intel Xeon).", "a core hole of a slab in VASP, in PBEsol and then r²SCAN and then HSE06, 6 runs (110 atoms): 1,071 to 2,508 s each on 16 vCPUs (AMD EPYC, Intel Xeon)."]}